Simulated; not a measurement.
{"formula": "Cs2PbCu2Cl6", "space_group": "C2/m", "property": "Bader charges", "method": {"name": "r²SCAN+rVV10, with Bader's analysis of the density", "program": "our DFT code", "known_error": "In our tests on over 100 crystals, our DFT code's and VASP's mean charges of an element differed by 0.01 e in the median, and by about 0.3 e at most, in perchlorates, where our DFT code's match a calculation with all the electrons."}, "notes": ["A Bader charge is not an oxidation state: in a salt it's usually smaller, and in an alloy it also counts how the atoms share the space.", "Our own script averages the atoms' charges, and gives any maximum of the density on a bond between two like atoms of a non-metal or metalloid to those atoms.", "The values leave out spin–orbit coupling.", "The remaining notes are on the crystal's structure and ground state.", "r²SCAN binds monovalent Cu in halides too weakly against divalent Cu and the metal, by 0.3 to 0.5 eV for each Cu atom in our tests against measurement. So it makes the real CuCl, CuBr and CuI unstable, and halides with less Cu too stable.", "r²SCAN+rVV10 puts Cu's and Ag's filled d levels too high, so such a compound's gap is typically 1 to 2 eV too narrow, and can close.", "With spin–orbit coupling a gap in r²SCAN+rVV10 is usually too narrow, so it needn't be nearer the real one than the gap without."], "values": {"mean_charges_e": {"Cs": 0.88, "Pb": 1.3, "Cu": 0.6, "Cl": -0.71}, "mean_basin_volumes_Å3": {"Cs": 39.4, "Pb": 23.8, "Cu": 15.1, "Cl": 32.4}}, "structure": {"cell": {"a": 13.071, "b": 7.547, "c": 7.739, "beta": 120.67}, "sites": [["Cs", "4i", 0.2337, 0, 0.718], ["Pb", "2a", 0, 0, 0], ["Cu", "4i", 0.4474, 0, 0.306], ["Cl", "4i", 0.2535, 0, 0.1967], ["Cl", "8j", 0.0363, 0.2512, 0.3011]], "relaxed_in": "r²SCAN+rVV10", "starting_structure": "a calculated one from the Alexandria database"}, "ground_state": {"method": "r²SCAN+rVV10", "program": "our DFT code", "energy_above_hull_meV_per_atom": 37, "magnetic_order": "none"}, "run_times": {"this_property": ["Our DFT code, r²SCAN+rVV10 single point with Bader charges (11 atoms, 5×5×5 k-mesh): 13 s on 16 vCPUs (Intel Xeon)."]}}